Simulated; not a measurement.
{"property": "capture of carriers at a defect's level", "host": "α-Al₂O₃", "formula": "Al2O3", "space_group": "R-3c", "defect": "Ge on a site of Al", "symbol": "Ge_Al", "level": "(-2/-3)", "series": ["Capture at the levels of Ge_Al in α-Al₂O₃", "Capture at the (-2/-3) level of Ge_Al in α-Al₂O₃, alone and with a neighbouring defect", "Capture at the (-2/-3) level of defects on a site of Al in α-Al₂O₃", "Capture at the (-2/-3) level of Ge on a cation's site, in several hosts"], "method": "Every value is calculated by DFT, and not measured, in our plane-wave PAW DFT code. Each is under its method's name: the screened hybrid HSE06; DD-r²SCAN, which is r²SCAN with a share of 1/ε∞ = 0.322 of unscreened exact exchange; the middle-range hybrid HISS; or plain r²SCAN, whose gap is too narrow. The cell has 190 sites, on r²SCAN's lattice, with one mean-value k-point and smooth cutoffs centred on 510 eV (HSE06 and HISS) and 540 eV (DD-r²SCAN and r²SCAN). Each charge's start came from a search of many sites, shapes and spins in r²SCAN and HSE06, on an earlier build. HSE06 relaxed those starts. To find two states that a downhill path joins, one charge's structure is then given the other charge and relaxed. Each method relaxed both states at those spins, and followed each along the line through the minima, with closed shells kept unpolarised. Lower electronic states were searched for at both minima's structures, and not at the other points. The points take a looser SCF tolerance than the default, which moved a test's energy by under 0.2 meV. Where the carrier leaves its orbital on the defect, the difference of the two curves is extended as a straight line. Levels have Kumagai and Oba's correction (Phys. Rev. B 89, 195205), and count from that method's own band edges. The ions beyond the cell are added, as a second vibration that a point charge displaces, to the relaxation energies, Huang–Rhys factors, light, barriers and cross-sections. Cross-sections follow Alkauskas, Yan and Van de Walle (Phys. Rev. B 90, 075202), on each method's anharmonic curves. All take HSE06's electron–phonon coupling with the bands within 26 meV of the edge, uncorrected for the cell's charge, and a point charge's Sommerfeld factor at HSE06's harmonic mean mass. That analysis is by our own code. There is no spin–orbit coupling, dispersion term, vibrational entropy or narrowing of the gap by vibrations.", "lab_check": {"result": "This kind missed most of the marks that were set before it was compared with measurements. Only its levels passed. The figures are HSE06's, mostly for Si, Ge and GaN, and no gate oxide or silicon nitride was checked.", "levels": "Passed in HSE06 and DD-r²SCAN, and missed in the other two. 55 of 57 were found, and missed by 0.13 eV on average (10% of the gap), and by up to 0.67. DD-r²SCAN's missed by 0.13, HISS's by 0.18 and r²SCAN's by 0.28. Differences within a host missed by 0.14 eV, which is 90% of their mean size, though those over 0.2 eV had the right sign in 93% of pairs. The only three in oxides (Ga₂O₃ and ZnO) were all about 0.4 eV too shallow (34 to 71% of their depth). HSE06's gaps of GaN and AlN are 8% too narrow, and the other hybrids' 5 to 16% too wide. Oxides' gaps may be further off.", "relaxation_energies": "Missed. 20 were too large by 0.17 eV on average (53% of the measured mean), as an offset and not a factor, and the other hybrids' were larger still. In GaN about 0.07 eV of that comes from how the measured ones are defined. Changes within a host were good to 28%, and those over 0.1 eV had the right sign in 96% of pairs. Ten phonon energies were 37% too low, largely as they leave out the ions beyond the cell.", "light": "Missed. All 16 energies were too low, by 0.45 eV on average (17%; DD-r²SCAN's missed by 12% and HISS's by 11%) and by up to 1.3 in ZnO, though changes over 0.2 eV within a host all had the right sign. Ten widths in GaN were within 11% on average, but their order was unreliable.", "cross_sections": "Missed badly. 30 of 44 got a value. The 16 that release under three times their relaxation energy were off by a median factor of 10, and by up to 10⁵. The other 14 were off by a median factor of about 6,000, and by up to 10¹⁰ or more, nearly all too low, as were all 7 at attractive centres.", "barriers": "Missed. The cross-sections' own had a value for only 11, which missed by 0.02 eV on average, or as much as their size. Of the 16 classical barriers on the curves, 8 were under 0.1 eV, and the rest were 0.12 to 2.3 eV. So a high barrier or a small cross-section here doesn't show that the real capture is slow."}, "known_error": "A random sample, of 69 levels of 25 defects, was repeated in HSE06 in a cell about twice as large, at one k-point. In gaps over 2 eV the levels moved by 0.3% of the gap on average, the relaxation energies by 1.5% of their mean and the barriers by 5% of theirs. In narrower gaps those were 1.3%, 7% and 27%, the last mostly in a few cases. Cross-sections typically moved under twofold, but at worst by over 10⁵ (in Ge). By the later, fuller set of those repeats, about one in nine distances between the minima, and one in seven Huang–Rhys factors, moved by 10% or more. Searching 26 crossings in all coordinates changed their barriers by about 20% of their mean, and lowered 5 by over 0.1 eV. In a small cell, VASP's HSE06 repeated 172 sums of the two relaxation energies to 0.3% of their mean in the wider gaps, and to 0.5% in the narrower. In one more it ended in another electronic state, and was 55% higher. A barrier that rests on an extended curve is rough. Searching 61 defects again, with three times the random moves, found a lower state at 7 of their 183 stable charges (4%).", "definitions": "Q is the mass-weighted distance along the straight line from the higher charge's minimum (x = 0) to the lower's (x = 1). A charge's relaxation energy is its energy at the other's structure above its own minimum. Its phonon energy is from the cell's curvature along Q about that minimum, and its Huang–Rhys factor counts the phonons in its relaxation. A barrier on the curves is the least classical energy at which the two states meet, with the carrier at its band's edge. Tunnelling or a crossing off the line can make a real activation energy far lower, and a repulsive centre's field adds to it. Marcus's is (released − λ)²/4λ, for the mean relaxation energy λ, where the two are within twofold. A capture is inverted if it releases more than the final charge's relaxation energy. Light's energies are vertical ones, between the level and that band's edge. They're given where they lie in the gap and both charges keep the carrier on the defect, and don't show that it glows. A width is at half height, for a Gaussian. It takes one vibration along the line for all those in the cell, and so is narrower than they would give wherever soft and stiff ones both take part. A cross-section is for direct capture by many phonons alone, into one final structure, and is the coefficient over √(3kT/m), with the density-of-states mass. It leaves out capture through excited or hydrogen-like states, other vibrations, Auger capture and light, so a real one can be far larger. The carrier is taken to be in its band, though many oxides trap holes by themselves. A host's atom between the sites, with an empty site beside it, has sometimes just swung aside by about 1 Å, with its bonds whole. A small v is a vacancy.", "notes_with_values_in_HSE06_unless_they_name_another_method": ["Some of these results are doubtful; see the notes after them."], "band_gap_eV": {"HSE06": 8.11, "DD-r²SCAN": 10.15, "HISS": 9.45, "r²SCAN": 7.15}, "level_above_valence_band_eV": {"HSE06": 7.75, "DD-r²SCAN": 8.88, "HISS": 8.42, "r²SCAN": 7.04}, "distance_between_the_minima_u½Å": {"HSE06": 3.46, "DD-r²SCAN": 3.62, "HISS": 3.64, "r²SCAN": 3.34}, "longest_move_of_an_atom_Å": {"HSE06": 0.59, "DD-r²SCAN": 0.62, "HISS": 0.62, "r²SCAN": 0.57}, "part_of_each_relaxation_energy_from_ions_beyond_the_cell_eV": 0.39, "states": [{"charge": -2, "net_spin_μB": 1, "structure_in_HSE06": "One Ge lies 0.75 Å from a 6-fold site of Al, with 3 O at 2.05 Å.", "relaxation_energy_eV": {"HSE06": 1.63, "DD-r²SCAN": 1.7, "HISS": 1.72, "r²SCAN": 1.59}, "phonon_energy_meV": {"HSE06": 38, "DD-r²SCAN": 38, "HISS": 39, "r²SCAN": 38}, "Huang_Rhys_factor": {"HSE06": 36.0, "DD-r²SCAN": 38.0, "HISS": 38.0, "r²SCAN": 35.0}}, {"charge": -3, "net_spin_μB": 0, "structure_in_HSE06": "One Ge lies 0.67 Å from a 6-fold site of Al, with 3 O at 2.07 to 2.08 Å and 1 Al at 2.42 Å. Of the host's other atoms, these have drawn apart: O–Al from 1.97 to 2.60 Å, Al–O from 1.97 to 2.60 Å and Al–O from 1.97 to 2.60 Å.", "relaxation_energy_eV": {"HSE06": 1.65, "DD-r²SCAN": 1.85, "HISS": 1.9, "r²SCAN": 1.51}, "phonon_energy_meV": {"HSE06": 40, "DD-r²SCAN": 41, "HISS": 41, "r²SCAN": 40}, "Huang_Rhys_factor": {"HSE06": 35.0, "DD-r²SCAN": 39.0, "HISS": 40.0, "r²SCAN": 32.0}}], "electron_capture": {"reaction": "Ge_Al(-2) + e⁻ → Ge_Al(-3)", "centre": "repulsive", "energy_released_eV": {"HSE06": 0.37, "DD-r²SCAN": 1.27, "HISS": 1.02, "r²SCAN": 0.12}, "barrier_on_the_curves_eV": {"DD-r²SCAN": 0.07}, "Marcus's_barrier_eV": {"HSE06": 0.25, "DD-r²SCAN": 0.04, "HISS": 0.09, "r²SCAN": 0.33}, "absorbed_light_that_frees_the_carrier_eV": {"HSE06": 2.0, "DD-r²SCAN": 2.97, "HISS": 2.74, "r²SCAN": 1.7}, "doubts_on_the_cross_section": "With the coupling at Ge_Al(-2) instead, HSE06 gives 6.7e-22 cm².", "direct_multiphonon_cross_section_at_300_K_cm²": {"HSE06": 2.8e-23, "DD-r²SCAN": 4.1e-19, "HISS": 3.1e-20, "r²SCAN": "under 1e-24"}, "its_range_among_the_hybrids_in_decades": 4.2, "in_HSE06": {"coupling_eV_per_u½Å": 0.031, "coupling_taken_at": "Ge_Al(-3)", "Sommerfeld_factor_at_300_K": 0.00023, "coefficient_at_300_K_cm³_per_s": 5.2e-16, "cross_section_cm²": {"150 K": "under 1e-24", "450 K": 1.7e-21}, "its_activation_energy_near_300_K_eV": 0.3}}, "hole_capture": {"reaction": "Ge_Al(-3) + h⁺ → Ge_Al(-2)", "centre": "attractive", "energy_released_eV": {"HSE06": 7.75, "DD-r²SCAN": 8.88, "HISS": 8.42, "r²SCAN": 7.04}, "barrier_on_the_curves_eV": {"HSE06": "over 2.5", "DD-r²SCAN": "over 2.5", "HISS": "over 2.5", "r²SCAN": "over 2.5"}, "Marcus's_barrier_eV": {"HSE06": "over 2.5", "DD-r²SCAN": "over 2.5", "HISS": "over 2.5", "r²SCAN": "over 2.5"}, "emitted_light_eV": {"HSE06": 6.12, "DD-r²SCAN": 7.18, "HISS": 6.7, "r²SCAN": 5.45}, "its_width_at_0_K_eV": {"HSE06": 0.61, "DD-r²SCAN": 0.61, "HISS": 0.61, "r²SCAN": 0.61}, "doubts_on_the_cross_section": "In HSE06 the capture releases over three times its relaxation energy, where one vibration gives far too little, and other routes usually take over. An attractive centre often captures much faster through its hydrogen-like states.", "direct_multiphonon_cross_section_at_300_K_cm²": {"HSE06": "under 1e-24", "DD-r²SCAN": "under 1e-24", "HISS": "under 1e-24", "r²SCAN": "under 1e-24"}, "in_HSE06": {"coupling_eV_per_u½Å": 0.0063, "coupling_taken_at": "Ge_Al(-2)", "Sommerfeld_factor_at_300_K": 46.0}}, "agreement_between_methods": {"the_level_lies": {"in the gap's upper half": "HSE06, DD-r²SCAN, HISS and r²SCAN"}, "the_lower_barrier_on_the_curves_is": {"the electron's": "HSE06, DD-r²SCAN, HISS and r²SCAN"}, "the_electron's_capture_is": {"not inverted": "HSE06, DD-r²SCAN, HISS and r²SCAN"}, "the_hole's_capture_is": {"inverted": "HSE06, DD-r²SCAN, HISS and r²SCAN"}, "range_of_λ_among_the_hybrids_as_percent_of_its_mean": 10}, "atoms_in_HSE06": {"orbital_that_takes_the_carrier": "By Löwdin's projections at x = 0.4 and one k-point, which can make like atoms differ, it has 62% on Ge1 (mostly p) and 9% on Al1 (mostly p), and 1% on the half of the atoms that is furthest from the defect.", "bonds_and_near_distances_that_change_most_Å_from_-2_to_-3": ["Al1–O4 2.065 → 2.603", "O5–Al1 2.065 → 2.603", "Al1–O6 2.065 → 2.603", "O5–Al2 1.945 → 1.882", "Al2–O6 1.945 → 1.882", "Al2–O4 1.945 → 1.882"], "columns": "atom | place at x = 0, in Å from the defect's middle | move to x = 1, in Å | moments at x = 0 and 1, in μB | Bader charges likewise", "nearest_atoms": ["Ge1 | 0.00 0.00 0.00 | 0.00 0.00 -0.07 | 0.51 0.00 | 0.80 0.12", "O1 | 2.04 -0.12 0.11 | 0.02 0.00 0.02 | 0.02 0.00 | -1.67 -1.68", "O2 | -1.12 -1.71 0.11 | -0.01 -0.02 0.02 | 0.02 0.00 | -1.68 -1.68", "O3 | -0.92 1.83 0.11 | -0.01 0.02 0.02 | 0.02 0.00 | -1.67 -1.68", "Al1 | 0.00 0.00 2.93 | 0.00 0.00 -0.59 | 0.07 0.00 | 2.57 2.45", "O4 | -0.74 -1.26 4.40 | -0.03 -0.05 0.07 | 0.00 0.00 | -1.73 -1.71", "O5 | -0.72 1.27 4.39 | -0.03 0.05 0.07 | 0.00 0.00 | -1.73 -1.71", "O6 | 1.46 -0.01 4.40 | 0.06 0.00 0.07 | 0.00 0.00 | -1.73 -1.72", "Al2 | 0.00 0.00 5.68 | 0.00 0.00 -0.10 | 0.00 0.00 | 2.59 2.59"]}, "curves_in_HSE06": {"columns": "x | Q in u½Å | the cell's energy in eV above its own minimum, of Ge_Al(-2) | of Ge_Al(-3). Brackets mark a point that the curve leaves out, as one charge's electrons are changing their state there or before it, and a dash one that wasn't obtained.", "points": ["-0.85 | -2.92 | 2.641 | (4.379)", "-0.66 | -2.29 | 1.442 | (3.236)", "-0.47 | -1.64 | 0.642 | (2.420)", "-0.29 | -1.01 | 0.215 | (1.883)", "0.00 | 0.00 | 0.000 | 1.256", "0.20 | 0.69 | 0.070 | 0.885", "0.40 | 1.38 | 0.246 | 0.553", "0.60 | 2.07 | 0.498 | 0.276", "0.80 | 2.76 | 0.821 | 0.078", "1.00 | 3.46 | 1.235 | 0.000", "1.28 | 4.41 | 2.040 | 0.200", "1.47 | 5.07 | 2.835 | 0.635", "1.66 | 5.75 | 3.965 | 1.436", "1.86 | 6.41 | 5.448 | 2.638"]}, "host_crystal": {"primitive_cell_Å": ["-4.7596 0.0000 0.0000", "2.3798 -4.1219 0.0000", "-2.3798 1.3740 4.3321"], "supercell_matrix": [[-2, -3, -1], [0, 2, -1], [3, 0, -1]], "nearest_image_Å": 12.7, "means_over_directions_in_r²SCAN": {"optical_permittivity": 3.1, "static_permittivity": 10.1, "mean_longitudinal_optical_phonon_meV": 108}, "masses_of_one_band_and_valley_in_HSE06": {"electron": {"density_of_states": 0.38, "harmonic_mean": 0.38}, "hole": {"density_of_states": 2.1, "harmonic_mean": 0.9}}}, "notes_on_the_results": {"notes_with_values_in_HSE06_unless_they_name_another_method": ["Ge_Al(-2) is never the lowest charge (a negative U), by at least 0.02 eV: -1 and -3 are equal at 7.77 eV from the valence band's edge.", "In DD-r²SCAN and HISS an atom moves by over 0.6 Å, so one straight vibration describes the change only roughly."]}, "run_times": ["HSE06 relaxation and search for lower electronic states in our DFT code, 3 runs (190 atoms): 18 to 28 s each on one H100.", "HSE06 in our DFT code: both charges' relaxations, the points of both curves, and the searches for lower electronic states (190 atoms): 170 s on one H100.", "HSE06 relaxation of the perfect supercell, and band edges in the primitive cell, in our DFT code (190 atoms): 22 s on one H200.", "HSE06 electron–phonon couplings with the band edges in our DFT code (190 atoms): 110 s on one H100.", "DD-r²SCAN in our DFT code: both charges' relaxations, the points of both curves, and the searches for lower electronic states (190 atoms): 207 s on one H100.", "DD-r²SCAN relaxation of the perfect supercell, and band edges in the primitive cell, in our DFT code (190 atoms): 14 s on one H200.", "HISS in our DFT code: both charges' relaxations, the points of both curves, and the searches for lower electronic states (190 atoms): 207 s on one H100.", "HISS relaxation of the perfect supercell, and band edges in the primitive cell, in our DFT code (190 atoms): 28 s on one H200.", "r²SCAN in our DFT code: both charges' relaxations, the points of both curves, and the searches for lower electronic states (190 atoms): 748 s on 32 vCPUs (AMD EPYC 9755).", "r²SCAN relaxation of the perfect supercell, and band edges in the primitive cell, in our DFT code (190 atoms): 12 s on 32 vCPUs (AMD EPYC)."]}